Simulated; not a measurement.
{"property": "how strain changes a hop's barrier", "host": "zinc-blende GaAs", "formula": "GaAs", "defect": "an interstitial Ca", "symbol": "Ca_i", "method": "Plane-wave PAW DFT, in a supercell of 256 sites with one k-point away from Γ, Gaussian smearing of 0.01 eV and no symmetry, at 0 K and without vibrations, dispersion or spin–orbit coupling. The starts are the lowest form and the highest saddle of the lowest path for long-range travel that a search with elastic bands had found in r²SCAN, without strain and with an older build. r²SCAN relaxed the atoms to 0.005 eV/Å without strain, and to 0.01 at each strain of the series. The saddle, to twice those forces, came from a minimum-mode search that tested its curvature and order once but not its ends, and was mostly followed by relaxations across that mode and our own Newton steps along it. HSE06 and PBEsol each moved the atoms again, without strain. Each method has its own lattice and elastic constants, and its cutoff's middle is 450 eV in r²SCAN, 390 eV in HSE06 and 390 eV in PBEsol. Each relaxed cell was searched for lower electronic states. A strained one starts from the unstrained structure and magnetic order, so another form may come lower under strain. Dipoles come from the stress less the perfect supercell's, averaged over the defect's own symmetry. Charged formation energies have Kumagai and Oba's correction, with r²SCAN's static permittivity and its slope in the strain. Their dipoles take the band edge's own slope, in place of the program's estimated offset. A barrier is a plain difference of energies.", "known_error": "This kind missed its check against measurements. The main methods missed five measured migration volumes, all small, by 93% of their mean size on average. Only one was in a host with a gap, germanium, where r²SCAN has the right sign but over twice the size. No saddle's anisotropy was checked. A migration volume can depend on the supercell's size, mostly in oxides and Ge. In r²SCAN a larger supercell changed 13 of 77 migration volumes by over 10% and 0.5 Å³, with a median of 19% among those. Ten of them were among the 32 in oxides, and two among the five in Ge.", "definitions": "Strain and stress are positive in tension. The conventional cell's a lies along x and its b in the plane of x and y, and tensors are listed as xx, yy, zz, yz, xz and xy. The elastic dipole is minus the formation energy's slope in the strain, with the atoms' chemical potentials fixed. The relaxation volume is that energy's slope in the pressure, where 1 Å³ is 6.24 meV/GPa. It's the crystal's change of volume at a fixed number of sites. An atom's listed neighbours are only its nearest, and may leave out bonds that are over about a tenth longer. A charged defect's values depend on where its electrons go, and have the Fermi level tied to the valence band's top unless they name the conduction band. Where a strain splits either edge, dipoles and slopes take its mean. The barrier is the saddle's energy over the lowest form's, which needn't lie beside it, and leaves out the defect's formation. The migration dipole is the saddle's less the mean over the lowest form's orientations, and a positive migration volume means that pressure raises the barrier. Under biaxial strain the crystal is a film on the named plane with a free face, and under uniaxial stress a bar along the named direction with free sides, both by linear elasticity. Slopes are for the printed orientation under each equivalent plane or direction. The series takes at each sign the one that lowers the energy most, as if the defect could turn, and does so for the form and the saddle separately, so it gives the easiest copy of this hop, which needn't be enough for long-range travel. The barrier's slopes hold only while a strain splits the lowest form's orientations by less than kT.", "notes": ["This charge needn't be the stable one at a given Fermi level."], "host_crystal": {"space_group": "F-43m", "a_b_c_Å": {"r²SCAN": [5.668, 5.668, 5.668], "HSE06": [5.684, 5.684, 5.684], "PBEsol": [5.659, 5.659, 5.659]}, "volume_per_atom_Å3": {"r²SCAN": 22.76, "HSE06": 22.95, "PBEsol": 22.66}, "bulk_modulus_GPa": {"r²SCAN": 72, "HSE06": 72, "PBEsol": 69}, "elastic_constants_in_r²SCAN_GPa": {"C11": 117, "C12": 50, "C44": 60}, "band_gap_eV": {"r²SCAN": 0.96, "HSE06": 1.28, "PBEsol": 0.43}, "gap_under_pressure_meV_per_GPa": {"r²SCAN": 110.7, "HSE06": 117.0, "PBEsol": 107.0}}, "lowest_form": {"charge": 2, "net_spin_μB": 0, "structure_in_r²SCAN": {"point_group_within_0.04_Å": "-43m", "in_words": "One Ca lies between the sites, with 4 Ga at 2.75 Å and 6 As at 2.89 Å.", "nearest_atoms_Å": ["Ca 0.00 0.00 0.00", "Ga 1.59 -1.58 1.58", "Ga -1.58 1.59 1.58", "Ga -1.58 -1.58 -1.59", "Ga 1.58 1.59 -1.58", "As -2.89 0.00 0.00", "As 0.00 -2.89 0.00", "As 2.89 0.00 0.00", "As 0.00 2.89 0.00", "As 0.00 0.00 2.89", "As 0.00 0.00 -2.89"]}, "Bader_charges_and_volumes_in_r²SCAN": "Ca +1.30 e and 11.9 Å³; the perfect host's As -0.77 e and 28.9 Å³; the perfect host's Ga +0.77 e and 16.6 Å³", "elastic_dipole_eV": {"r²SCAN": [13.2, 13.2, 13.2, 0.0, 0.0, 0.0], "HSE06": [12.7, 12.7, 12.7, 0.0, 0.0, 0.0], "PBEsol": [12.1, 12.1, 12.1, 0.0, 0.0, 0.0]}, "relaxation_volume_Å3": {"r²SCAN": 29.1, "HSE06": 28.3, "PBEsol": 27.9}, "relaxation_volume_with_the_Fermi_level_at_the_conduction_band_Å3": {"r²SCAN": 64.6, "HSE06": 65.8, "PBEsol": 62.2}}, "saddle": {"charge": 2, "net_spin_μB": 0, "structure_in_r²SCAN": {"point_group_within_0.04_Å": "3m", "in_words": "One Ca lies between the sites, with 3 As at 2.61 Å and 3 Ga at 2.74 Å. The host's other largest moves are Ga by 0.38 Å, Ga by 0.38 Å and Ga by 0.38 Å.", "nearest_atoms_Å": ["Ca 0.00 0.00 0.00", "As 0.87 0.87 2.30", "As 0.87 -2.30 -0.87", "As -2.30 0.87 -0.87", "Ga -0.80 -0.80 -2.50", "Ga 2.50 -0.80 0.80", "Ga -0.80 2.50 0.80"]}, "Bader_charges_and_volumes_in_r²SCAN": "Ca +1.29 e and 12.7 Å³", "elastic_dipole_eV": {"r²SCAN": [16.4, 16.4, 16.4, 4.7, 4.7, -4.7], "HSE06": [16.0, 16.0, 16.0, 4.6, 4.6, -4.6], "PBEsol": [15.1, 15.1, 15.1, 4.3, 4.3, -4.3]}, "relaxation_volume_Å3": {"r²SCAN": 36.3, "HSE06": 35.7, "PBEsol": 34.9}, "relaxation_volume_with_the_Fermi_level_at_the_conduction_band_Å3": {"r²SCAN": 71.8, "HSE06": 73.2, "PBEsol": 69.2}}, "hop": {"largest_moves_between_its_ends": "Ca by (-1.4, -1.4, 1.4) Å", "barrier_eV": {"r²SCAN": 1.49, "HSE06": 1.5, "PBEsol": 1.4}, "migration_dipole_eV": {"r²SCAN": [3.3, 3.3, 3.3, 4.7, 4.7, -4.7], "HSE06": [3.3, 3.3, 3.3, 4.6, 4.6, -4.6], "PBEsol": [3.0, 3.0, 3.0, 4.3, 4.3, -4.3]}, "migration_volume_Å3": {"r²SCAN": 7.2, "HSE06": 7.4, "PBEsol": 7.0}, "slopes_of_the_barrier": {"meV_per_%_of_biaxial_strain": {"(0 0 1), (0 1 0), (1 0 0)": {"r²SCAN": -37, "HSE06": -38, "PBEsol": -33}}, "meV_per_%_of_strain_under_uniaxial_stress": {"[1 1 0], [1 0 -1], [0 1 -1]": {"r²SCAN": 29, "HSE06": 28, "PBEsol": 27}, "[1 -1 0], [0 1 1], [1 0 1]": {"r²SCAN": -66, "HSE06": -65, "PBEsol": -60}}}, "classical_rates_with_an_assumed_prefactor_of_1e13_per_s": {"at_400_°C": {"log10_of_hops_per_s": {"r²SCAN": 1.8, "HSE06": 1.8, "PBEsol": 2.5}, "factor_at_1_GPa_of_pressure": {"r²SCAN": 0.46, "HSE06": 0.45, "PBEsol": 0.47}, "range_of_the_methods_in_decades": 0.7}}}, "agreement_of_the_methods": "Each of the defect's volumes and slopes has 3 methods. Of the 8 that aren't close to zero, they agree on every sign, and their range is a median 5% of the largest size.", "series_in_r²SCAN": {"hydrostatic_pressure": {"volume_change_%": [-1.5, 0.0, 1.5], "pressure_GPa": [1.13, 0.0, -1.05], "lowest_form": {"mean_distance_from_Ca_to_its_4_nearest_Ga_Å": [2.733, 2.746, 2.759]}, "saddle": {"mean_distance_from_Ca_to_its_3_nearest_As_Å": [2.599, 2.609, 2.62]}, "barrier_eV": [1.539, 1.49, 1.441]}, "biaxial_strain_on_(0 0 1)_unless_another_is_named": {"strain_%": [-2.0, -1.0, 0.0, 1.0, 2.0], "stress_GPa": [-2.68, -1.29, 0.0, 1.2, 2.31], "volume_change_per_unit_strain": 1.15, "lowest_form": {"mean_distance_from_Ca_to_its_4_nearest_Ga_Å": [2.727, 2.736, 2.746, 2.756, 2.766]}, "saddle": {"mean_distance_from_Ca_to_its_3_nearest_As_Å": [2.594, 2.602, 2.609, 2.617, 2.625]}, "barrier_eV": [1.553, 1.525, 1.49, 1.45, 1.405]}, "uniaxial_stress_along_[1 1 0]_unless_another_is_named": {"strain_%": [-1.0, 0.0, 1.0], "stress_GPa": [-1.26, 0.0, 1.19], "volume_change_per_unit_strain": 0.56, "lowest_form": {"mean_distance_from_Ca_to_its_4_nearest_Ga_Å": [2.741, 2.746, 2.751]}, "saddle": {"direction": ["[1 1 0]", null, "[1 -1 0]"], "mean_distance_from_Ca_to_its_3_nearest_As_Å": [2.608, 2.609, 2.616]}, "barrier_eV": [1.459, 1.49, 1.424]}}, "run_times": ["r²SCAN relaxation and search for lower states of the perfect supercell, in the DFT code (256 atoms): 281 s on 32 vCPUs (AMD EPYC).", "r²SCAN relaxation and search for lower states, in the DFT code (257 atoms): 488 s on 32 vCPUs (AMD EPYC 9755).", "r²SCAN relaxations and searches for lower states under strain of the perfect supercell, in the DFT code, 4 runs (256 atoms): 476 to 838 s each on 32 vCPUs (AMD EPYC).", "r²SCAN relaxations and searches for lower states under strain, in the DFT code (257 atoms): 2,427 s on 32 vCPUs (AMD EPYC).", "r²SCAN saddle search and search for lower states, in the DFT code (257 atoms): 1,286 s on 32 vCPUs (AMD EPYC).", "r²SCAN saddle searches and searches for lower states under strain, in the DFT code (257 atoms): 2,875 s on 32 vCPUs (AMD EPYC).", "HSE06 relaxation and search for lower states of the perfect supercell, in the DFT code (256 atoms): 90 s on one H200.", "HSE06 relaxation and search for lower states, in the DFT code (257 atoms): 90 s on one H100.", "HSE06 saddle search and search for lower states, in the DFT code (257 atoms): 101 s on one H100.", "PBEsol relaxation and search for lower states of the perfect supercell, in the DFT code (256 atoms): 171 s on 32 vCPUs (AMD EPYC).", "PBEsol relaxation and search for lower states, in the DFT code (257 atoms): 294 s on 32 vCPUs (AMD EPYC 9755).", "PBEsol saddle search and search for lower states, in the DFT code (257 atoms): 324 s on 32 vCPUs (AMD EPYC 9755)."]}